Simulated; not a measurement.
{"formula": "PrPdSn", "space_group": "P-62m", "property": "orbital make-up of the electronic states", "method": {"name": "r²SCAN, with Löwdin's projections of the states", "program": "our DFT code", "known_error": "In our tests on 61 crystals, our DFT code and VASP agreed within 0.05 eV on a centre and 1 point on a share nine times in ten, but another choice of orbitals often changes a share by 10 to 60% of itself, and typically moves a centre by 0.1 eV, or by 0.3 for an early metal's d and 0.7 for a metal's p."}, "notes": ["Our DFT code projects the states on free atoms' orbitals, made orthogonal by Löwdin's method, and our own script averages over energy, so counts and shares are approximate.", "A shell's centre is the mean energy of the middle 80% of its filled states, over all its element's atoms, and its marks are the means around their 10% and 90% points. Its count includes its share of the bonds, so a formally empty shell has one too.", "Energies are from the Fermi level, and states are counted down to −12 eV, or −17 for Pr 5d, Sn 5s and Sn 5p. A shell may have gaps between its marks, so its centre is a mean and needn't be a level. Weight in a distant band can pull a mark far out, and the centre too.", "Densities of states are of both spins, and are converged to about 5%, except beside narrow peaks and in dips. Those at the Fermi level are averaged over about 0.1 eV, so beside a steep edge they take in its tail.", "The rest of the states lies in shells that aren't named, such as most elements' outer s, or in no orbital, as between the atoms. Most metals' empty p shells aren't projected on, so their neighbours' counts and shares take in part of that weight.", "The d shell of Pr is wide enough to take in part of the neighbours' states, so its weight in the filled states and at the Fermi level can be too high.", "These states are calculated without spin–orbit coupling, which would split Sn 5p.", "The remaining notes are on the crystal's structure and ground state.", "Pr is calculated as trivalent, with its 4f electrons held in the core, so their moment and levels are left out. Its PAW file is pslibrary's, regenerated with an added f projector that was set by agreement with VASP.", "The ground state's values with spin–orbit coupling are our DFT code's without it, plus the changes that VASP finds in r²SCAN, since our DFT code can't add it with our PAW files that hold 4f electrons in the core."], "structure": {"cell": {"a": 7.653, "c": 4.16}, "sites": [["Pr", "3f", 0.4125, 0, 0], ["Pd", "1a", 0, 0, 0], ["Pd", "2d", "1/3", "2/3", 0.5], ["Sn", "3g", 0.7507, 0, 0.5]], "relaxed_in": "r²SCAN", "starting_structure": "a calculated one from the Materials Project"}, "values": {"filled_shells": {"Pr 5d": {"electrons_per_atom": 2.2, "centre_eV": -2.42, "lower_mark_eV": -5.8, "upper_mark_eV": -0.5}, "Pd 4d": {"electrons_per_atom": 9.3, "centre_eV": -3.48, "lower_mark_eV": -4.3, "upper_mark_eV": -2.4}, "Sn 5s": {"electrons_per_atom": 1.4, "centre_eV": -7.68, "lower_mark_eV": -9.3, "upper_mark_eV": -3.5}, "Sn 5p": {"electrons_per_atom": 2.8, "centre_eV": -2.67, "lower_mark_eV": -5.1, "upper_mark_eV": -0.7}}, "states_at_the_fermi_level_per_eV_per_atom": 0.31, "mean_states_per_eV_per_atom_in_ranges_from_the_fermi_level": {"−1.5 to 0 eV": 0.51, "−0.3 to 0 eV": 0.29, "0 to 0.3 eV": 0.32, "0 to 1.5 eV": 0.56}, "shares_at_the_fermi_level_percent": {"Pr 5d": 47, "Sn 5p": 21, "Pd 4d": 12, "Sn 5s": 3, "the rest": 17}, "states_at_the_fermi_level_per_eV_per_atom_of_its_element": {"Pr 5d": 0.44, "Pd 4d": 0.12, "Sn 5s": 0.029, "Sn 5p": 0.2}}, "ground_state": {"method": "r²SCAN", "program": "our DFT code", "energy_above_hull_meV_per_atom": 0, "magnetic_order_without_4f_moments": "none"}, "notes_on_the_results": {"notes": ["Within 1.5 eV of the Fermi level the density of states, per eV and atom and averaged over about 0.1 eV, is highest (0.77) at −0.80 eV. It stays above half of that from −1.98 to −0.43 eV, which reaches beyond those 1.5 eV. Within 1.5 eV of the Fermi level it is lowest (0.28) at −0.20 eV."]}, "run_times": {"this_property": ["Our DFT code, r²SCAN single point with density of states (9 atoms, 324 k-points, 1,600-point k-mesh for the density of states): 36 s on 16 vCPUs (AMD EPYC)."]}}